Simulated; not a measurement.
{"formula": "RbBr", "space_group": "Fm-3m", "property": "the thermal expansion, the Grüneisen parameter, and the volume and bulk modulus when warm", "method": {"name": "quasi-harmonic phonons, starting from the crystal as relaxed in r²SCAN+rVV10", "program": "The DFT code; the learned potential PET-OMAD; the learned potential PET-MAD; the learned potential PET-OMat", "settings": {"functional": "r2SCAN", "axes": false}, "run_in": "r²SCAN+rVV10", "by_quantity": ["bulk modulus: r²SCAN+rVV10, Reuss's bound at 300 K", "Grüneisen parameter, linear thermal expansion: r²SCAN+rVV10, quasi-harmonic to first order, at 300 K", "heat capacity: r²SCAN+rVV10, quasi-harmonic to first order, at constant pressure, with the electrons' part, if any, at 300 K"], "in_general": "Phonons at a few wavevectors are calculated with the crystal pulled and pushed, after relaxing it in the chosen functional. Grüneisen's relation gives the expansion, at the volume of 0 K. Further anharmonicity and magnetic disorder are left out. For 50 simple crystals at 300 K, PBEsol and r²SCAN were typically 5–10% off measurement, and one time in ten a quarter off (Adachi, 2009; Corruccini and Gniewek, 1961; others). The DFT code gives the forces and stresses. Our own scripts take the compliance and the phonons by finite differences, and sum over the modes. Learned potentials, on structures that they relaxed, usually guide the choice of wavevectors and swelling.", "caveats": ["Learned potentials only chose its wavevectors and screened its stability.", "Here the full approximation takes each frequency as a straight line in the strain. In our test on seven cubic crystals, a fifth to a third of its rise over the first-order value came from that simplification.", "This first-order formula was chosen here over the full quasi-harmonic one because it matched measured expansions better, and this crystal may have been among those compared."]}, "caution": "Some of these results are doubtful; see the notes after them.", "structure": {"cell": {"a": 6.847}, "sites": [["Rb", "4a", 0, 0, 0], ["Br", "4b", 0.5, 0.5, 0.5]], "relaxed_in": "r²SCAN+rVV10", "starting_structure": "a measured one from the Crystallography Open Database"}, "values": {"mean_linear_thermal_expansion_at_300_K_by_r²SCAN+rVV10_in_10⁻⁶/K": 31.2, "mean_linear_thermal_expansion_from_300_to_1000_K_by_r²SCAN+rVV10_in_10⁻⁶/K": null, "mean_Grüneisen_parameter_at_300_K_by_r²SCAN+rVV10": 1.41, "thermal_pressure_coefficient_at_300_K_by_r²SCAN+rVV10_in_MPa/K": 1.44, "Reuss_bulk_modulus_at_300_K_by_r²SCAN+rVV10_in_GPa": "13.8 (and 15.7 at 0 K without vibrations)", "heat_capacity_at_constant_pressure_at_300_K_by_r²SCAN+rVV10_in_J/(K·mol_of_atoms)": 25.6, "volume_at_300_K_with_vibrations_by_r²SCAN+rVV10_in_Å³_per_atom": "41.29 (and 40.12 without them)", "mean_linear_thermal_expansion_at_300_K_in_the_full_quasi-harmonic_approximation_by_r²SCAN+rVV10_in_10⁻⁶/K": null, "share_of_the_positive_part_of_the_expansion_at_300_K_that_modes_with_a_negative_Grüneisen_parameter_cancel_by_r²SCAN+rVV10_in_%": 7}, "notes_on_the_results": {"notes": ["Thermal expansion, quasi-harmonic to first order, in the DFT code with r²SCAN+rVV10. The phonons are frozen waves at 12 special wavevectors, in supercells of up to 12 atoms, with the crystal pulled and pushed by up to 0.8%. The wavevectors were chosen by the learned potentials PET-OMAD and PET-MAD, which give 39.8 and 31.1 × 10⁻⁶/K for the mean coefficient, on structures that the potentials relaxed and DFT didn't. In our tests such a set typically missed a denser one's mean coefficient by 1%, and one time in ten by 4%.", "At 300 K the mean linear coefficient is 31.2 × 10⁻⁶/K. The mean coefficient is 27.8 at 100 K, 30.6 at 200 K, 31.4 at 400 K and 31.5 at 500 K. By 700 K its mean length has changed by over 1.7%, beyond which this first-order theory isn't trusted. At face value, and if the crystal stays solid, it gives 31.5 at 700 K, 31.6 at 1000 K, 31.6 at 1300 K and an average of 31.5 from 300 to 1000 K, which isn't counted as a result. The modes and the stiffness are kept as at 0 K, so a real crystal's coefficient usually rises further when hot.", "At 300 K the coefficient is the mean Grüneisen parameter, 1.41, times the heat capacity, 1.01 J/(K cm³), over three times the bulk modulus, 15.4 GPa by Reuss's bound, all at the volume that zero-point motion gives at 0 K. The first two multiply to the thermal pressure coefficient, by which the pressure rises at fixed volume: 1.44 MPa/K. The full quasi-harmonic approximation, which lets the crystal soften as it swells, gives 39.9 × 10⁻⁶/K, which differs by over 15%, and so isn't counted as a result. In our test on alkali halides it was, in PBEsol, 30 to 60% above measurement, and in r²SCAN 10 to 25%, while the first-order value was within 10% in both. Here the full approximation takes each frequency as a straight line in the strain. In our test on seven cubic crystals, a fifth to a third of its rise over the first-order value came from that simplification.", "The lowest third of the modes, at 44 cm⁻¹ on average and with 52% of their kinetic energy on Rb, have a Grüneisen parameter of 0.38, and add 2.8 × 10⁻⁶/K to the mean coefficient. For the middle third (78 cm⁻¹, 53% on Br) those are 1.82 and 13.4, and for the highest (98 cm⁻¹, 51% on Rb) 2.05 and 15.0. In our test, a finer set of wavevectors typically moved such a parameter by under 0.1, but by up to 0.4, and a frequency by up to 6%. Modes with a negative Grüneisen parameter cancel 7% of what the rest adds.", "Zero-point motion changes the static crystal's volume by +0.58%, and warming to 300 K by a further +2.32%, which makes 41.29 Å³ per atom. That takes the bulk modulus from the static crystal's 15.7 GPa to 13.8. The heat capacity at 300 K is 24.7 J/(K·mol of atoms) at constant volume, and 25.6 at constant pressure.", "The calculated modes' frequencies follow, in cm⁻¹ at the volume of 0 K, with each one's Grüneisen parameter under an even pressure in brackets. At q = (1/6, 1/6, 1/6), which stands for 3.7% of the zone: 2 × 27 (2.06), 34 (1.43), 2 × 92 (2.23), 125 (1.28). At L, which stands for 1.9% of the zone: 2 × 68 (2.16), 2 × 73 (2.11), 90 (1.36), 96 (1.31). At q = (1/3, 0, 0), which stands for 3.7% of the zone: 2 × 16 (−1.58), 52 (2.42), 2 × 95 (2.28), 116 (1.16). At q = (1/2, 1/6, 1/6), which stands for 11.1% of the zone: 33 (0.72), 39 (0.71), 73 (2.31), 85 (1.85), 93 (2.31), 108 (1.41). At q = (2/3, 1/3, 1/3), which stands for 14.8% of the zone: 54 (1.58), 64 (1.28), 69 (1.28), 85 (2.32), 90 (2.11), 98 (1.66). At q = (1/2, 1/2, 1/6), which stands for 11.1% of the zone: 44 (0.25), 68 (2.23), 73 (2.06), 80 (1.81), 89 (1.93), 101 (1.61). At q = (1/3, 1/3, 0), which stands for 7.4% of the zone: 25 (−1.24), 50 (2.41), 58 (1.87), 84 (2.12), 96 (2.32), 114 (1.23). At q = (5/6, 1/6, 1/6), which stands for 11.1% of the zone: 38 (0.03), 45 (0.12), 62 (−0.17), 94 (2.38), 96 (2.45), 97 (2.25). At X, which stands for 1.9% of the zone: 2 × 30 (−1.80), 58 (−0.84), 2 × 97 (2.40), 100 (2.54). At q = (2/3, 1/3, 0), which stands for 14.8% of the zone: 35 (−1.19), 57 (1.63), 71 (1.16), 88 (2.35), 95 (1.61), 97 (2.40). At q = (5/6, 1/2, 1/6), which stands for 11.1% of the zone: 51 (−0.02), 52 (0.09), 77 (1.74), 78 (1.80), 96 (2.36), 97 (2.36). At q = (1, 1/3, 0), which stands for 7.4% of the zone: 40 (−1.21), 53 (−0.89), 59 (1.35), 89 (2.14), 98 (2.43), 99 (2.51). Here q is in the reciprocal axes of the conventional cell.", "In DFT the crystal is stable at the wavevectors that were calculated, near the volume that zero-point motion gives it, and hasn't been tested elsewhere. It is stable throughout the zone in the learned potentials PET-OMAD, PET-MAD and PET-OMat, on structures that the potentials relaxed and DFT didn't. Left out are defects, melting and other changes of phase, and any anharmonicity beyond the modes' shift with strain."], "on_the_method": {"caveats": ["The wavevectors were chosen by the learned potentials PET-OMAD and PET-MAD, which give 39.8 and 31.1 × 10⁻⁶/K for the mean coefficient, on structures that the potentials relaxed and DFT didn't. In our tests such a set typically missed a denser one's mean coefficient by 1%, and one time in ten by 4%.", "The full quasi-harmonic approximation, which lets the crystal soften as it swells and here, as a simplification, takes each frequency as a straight line in the strain, gives 39.9 × 10⁻⁶/K, which differs by over 15%, and so isn't counted as a result. In our test on alkali halides it was, in PBEsol, 30 to 60% above measurement, and in r²SCAN 10 to 25%, while the first-order value was within 10% in both.", "For the middle third (78 cm⁻¹, 53% on Br) those are 1.82 and 13.4, and for the highest (98 cm⁻¹, 51% on Rb) 2.05 and 15.0. In our test, a finer set of wavevectors typically moved such a parameter by under 0.1, but by up to 0.4, and a frequency by up to 6%."]}}, "run_times": {"this_calculation": ["The learned potential PET-OMAD, relaxation, and quasi-harmonic phonons in supercells (2-atom unit cell): 24 s on 4 vCPUs (AMD EPYC).", "The learned potential PET-MAD, relaxation, and quasi-harmonic phonons in supercells (2-atom unit cell): 33 s on 4 vCPUs (AMD EPYC).", "The learned potential PET-OMat, relaxation, and quasi-harmonic phonons in supercells (2-atom unit cell): 24 s on 4 vCPUs (AMD EPYC).", "r²SCAN+rVV10 single point, 44 runs: from 4 s (2 atoms, 7×7×7 k-mesh) to 6.6 min (12 atoms, 3×3×3 k-mesh) on 4 vCPUs (Intel Xeon), summing to 1.9 h.", "Together these used 7.6 vCPU-hours."]}}